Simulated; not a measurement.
{"material": "amorphous SiO₂/largely crystalline HfO₂ with an oxide layer of 75% Ac and 25% Gd", "family": "dipole layers between amorphous silica and largely crystalline hafnia", "design": {"dopant": "Gd", "codopant": "Ac", "share": 75}, "added_cations_1e14_per_cm2": {"Ac": 5.44, "Gd": 1.81}, "method": "Learned potentials made this structure. NEP89 quenched the two films, and PET-MAD relaxed them, and then, with every mass set to 25 u, melted the middle of the stack at 5000 K, held it at 3200 K for 4.5 ps, cooled it to 1400 K in 9 ps and then to 100 K, and relaxed it. r²SCAN in VASP at 420 eV (PAW, Γ point, dipole correction) then relaxed it for up to 12 steps, towards 0.12 eV/Å. Atoms tagged 0 stayed where the potentials put them, and those tagged 2 moved as one body. A threshold shift is the vacuum step of a blank, which is the same stack with a layer of HfO₂, less this stack's. The learned potential is poor for open 4f shells, so it melted Y in place of Gd, and only the DFT relaxation tells the two apart. There Gd is trivalent, with its 4f electrons held in the core, so their levels are left out of the gap. Our DFT code has no PAW file of Eu, Gd or Yb with 4f in the core, so VASP calculated these cells. The undoped ones are our DFT code's.", "check_against_measurements": "This method missed its check: for six elements, differences between mean shifts were 0.32 V off, where 0.25 was allowed and predicting no change gives 0.44. That supports a large change's direction, and not its size. The other quantities are unchecked. No measured shift was compared for Ac. Measured with Gd alone, in other stacks: about −0.35 V from a cap of unknown dose, though +0.11 V without the gate's silicon overlayer (Caraveo-Frescas et al., Applied Physics Letters, 2012).", "limits": "There is no silicon channel, gate metal or fixed charge, and the layer was put at the interface by hand. The potentials have no explicit long-range electrostatics. PET-MAD's energies favour large dipoles more than r²SCAN's do, so it probably exaggerates differences between layers. The slab's free faces can set its gap. The melt's height is fixed by an assumed volume for each oxide, which the added thickness mostly repeats.", "note": "This is one small glass. Its step scatters from glass to glass by 0.6 to 1.2 V, depending on the layer, so only the mean of many is a prediction. A state's shares are of its weight inside VASP's PAW spheres, and another division would give other shares.", "zero_of_the_shifts": "The blank only adds HfO₂ to HfO₂, which should shift nothing, yet its vacuum step lies 0.26 ± 0.05 V from that of the stack with no layer, for an unknown cause. So the zero of these shifts is unsure by about that much, and those from the blank were mostly more negative than the measured ones.", "threshold_shift_of_all_cells_V": {"mean": -0.62, "standard_error": 0.065, "cells": 128, "mean_from_the_stack_with_no_layer": -0.355}, "r2SCAN": {"vacuum_step_hafnia_less_silica_eV": -0.822, "slab_gap_eV": 4.06, "highest_filled_state_shares": {"O": 0.92, "Si": 0.0, "Hf": 0.01, "Ac": 0.06, "Gd": 0.02}, "lowest_empty_state_shares": {"O": 0.14, "Si": 0.0, "Hf": 0.86, "Ac": 0.0, "Gd": 0.0}, "threshold_shift_V": -0.595, "largest_force_left_eV_per_angstrom": 0.091, "dopants": {"Ac": {"effective_coordination_number": 5.69, "oxygen_bond_angstrom": 2.542, "share_of_its_oxygens_on_Si": 0.48, "share_of_its_oxygens_on_Hf": 0.4}, "Gd": {"effective_coordination_number": 4.81, "oxygen_bond_angstrom": 2.265, "share_of_its_oxygens_on_Si": 0.3, "share_of_its_oxygens_on_Hf": 0.4}}, "Si_O_Si_bridges": 44, "oxygens_on_one_Si": 8, "O_O_bonds": 0}, "structure_from_the_learned_potentials": {"cell_angstrom": [10.5, 10.5, 30.0], "elements": "O O O O O O Si O O O O O Si Si O O Si O O Si O O Si Si O O O Si O Si Si O O O O O Si O O O Si O O Si Si Si O Si Si Si Si Si O O Si Si O O O O O Si O O Si O O O O O O O Hf O Hf Hf O Hf Hf Hf O Hf O O O O O O O Hf Hf O Hf Hf O O O O Hf O O O Hf O O O O Hf O O O O O Hf O O O Hf Hf Hf O Hf O O O Hf Hf O O O O O O O O O O Hf Hf O O O Hf O Ac O O O O O O Ac Ac Gd Ac Gd Ac O O O Ac O O O", "tags": "11011101000011110100001111110101011001101010001011111001111110011000000121112121222212212121211121221121211211122111211112222122112212222121112211111111111111111111", "positions_angstrom": [[8.984, 3.052, 11.948], [2.472, 10.432, 12.849], [5.738, 10.232, 6.393], [4.893, 0.819, 13.44], [2.845, 1.823, 14.594], [4.316, 1.334, 10.778], [6.43, 6.566, 7.621], [1.761, 5.471, 11.334], [1.25, 0.537, 7.506], [0.655, 1.933, 5.386], [3.642, 8.702, 6.831], [6.142, 5.999, 9.143], [5.411, 0.947, 11.867], [4.999, 6.572, 10.126], [10.071, 1.317, 9.177], [6.286, 8.382, 13.654], [0.728, 7.141, 8.022], [2.257, 1.988, 9.492], [9.621, 7.134, 5.475], [8.644, 1.46, 8.36], [10.139, 5.967, 7.779], [3.02, 0.403, 5.713], [3.136, 5.181, 12.129], [9.09, 9.867, 12.314], [7.792, 5.566, 12.218], [8.554, 0.583, 11.41], [10.165, 6.828, 12.013], [2.056, 3.104, 13.873], [0.461, 9.756, 5.28], [6.54, 8.619, 12.088], [0.999, 1.764, 8.543], [4.338, 5.341, 10.988], [2.16, 6.698, 7.37], [0.831, 7.303, 9.625], [6.551, 2.104, 11.93], [4.944, 6.432, 6.907], [1.363, 0.512, 5.889], [7.82, 2.305, 9.537], [8.149, 8.62, 11.818], [7.773, 0.113, 8.134], [3.308, 0.76, 9.661], [8.379, 9.39, 5.964], [5.139, 1.664, 16.878], [7.14, 9.61, 7.021], [4.124, 10.233, 6.77], [3.674, 7.267, 7.542], [5.954, 10.002, 11.479], [10.28, 2.947, 6.37], [1.023, 6.892, 11.164], [9.123, 5.998, 12.939], [1.748, 9.585, 11.681], [8.015, 2.059, 11.138], [0.701, 2.427, 13.277], [0.056, 8.493, 7.427], [9.87, 8.713, 5.974], [3.426, 0.365, 14.077], [0.159, 9.76, 11.899], [2.02, 8.005, 11.812], [3.564, 6.062, 13.386], [8.795, 6.711, 14.367], [8.889, 10.092, 13.911], [9.252, 5.818, 6.423], [8.962, 2.128, 6.908], [5.708, 7.475, 11.27], [9.725, 3.133, 13.396], [9.746, 4.379, 5.779], [3.961, 7.389, 9.137], [6.796, 8.162, 7.684], [7.65, 5.815, 6.829], [4.055, 0.388, 8.264], [0.745, 3.134, 7.686], [2.407, 10.05, 10.271], [5.215, 6.726, 23.19], [8.703, 1.658, 21.005], [5.164, 0.354, 18.452], [8.816, 5.671, 19.371], [5.214, 2.842, 24.663], [6.929, 8.212, 20.61], [3.464, 4.138, 24.293], [1.734, 0.566, 19.128], [1.715, 2.843, 24.665], [6.966, 9.39, 24.29], [10.465, 0.36, 22.904], [6.964, 2.889, 22.708], [10.4, 7.085, 19.07], [5.217, 8.095, 24.661], [5.214, 0.035, 24.715], [7.009, 4.314, 18.942], [3.463, 2.888, 22.708], [1.707, 5.977, 19.143], [3.465, 9.389, 24.29], [1.779, 9.607, 20.743], [6.962, 4.139, 24.293], [10.297, 2.994, 20.635], [5.26, 1.695, 21.09], [8.636, 4.189, 20.796], [3.465, 0.361, 22.901], [4.792, 5.133, 17.545], [8.713, 6.725, 23.191], [10.468, 8.139, 22.704], [3.316, 9.707, 18.655], [6.96, 1.342, 19.031], [10.465, 9.386, 24.292], [1.71, 1.984, 20.93], [3.466, 5.611, 22.904], [8.73, 6.989, 21.039], [0.118, 9.794, 18.85], [1.714, 6.725, 23.188], [3.076, 4.479, 19.529], [5.296, 4.169, 20.822], [1.881, 6.04, 17.175], [8.715, 8.094, 24.662], [8.714, 0.036, 24.72], [6.965, 2.882, 20.527], [1.782, 4.1, 15.098], [8.661, 0.231, 16.903], [10.466, 2.886, 22.711], [8.862, 0.487, 18.905], [10.494, 8.464, 20.498], [3.653, 2.905, 20.68], [6.324, 3.76, 15.104], [5.216, 1.476, 23.19], [3.466, 8.138, 22.706], [1.714, 5.284, 24.716], [5.214, 5.285, 24.717], [5.174, 5.608, 19.458], [1.714, 1.475, 23.192], [8.716, 2.844, 24.665], [8.947, 5.614, 17.253], [3.616, 7.088, 19.057], [8.711, 5.284, 24.719], [6.963, 5.611, 22.903], [1.737, 7.055, 20.958], [6.968, 8.139, 22.705], [1.714, 8.093, 24.66], [6.967, 0.363, 22.902], [1.716, 0.034, 24.718], [3.516, 8.514, 20.509], [10.464, 4.139, 24.295], [3.57, 1.752, 19.04], [5.184, 7.01, 21.085], [6.916, 6.858, 19.076], [8.717, 1.476, 23.194], [10.462, 5.611, 22.905], [6.877, 1.509, 15.214], [1.701, 1.166, 17.212], [5.803, 9.448, 17.192], [6.13, 6.763, 15.835], [8.987, 2.47, 14.644], [0.249, 4.583, 19.468], [5.387, 9.462, 20.196], [3.238, 3.196, 16.957], [7.879, 8.442, 15.73], [0.127, 6.042, 15.83], [0.385, 10.496, 15.644], [6.856, 4.947, 16.806], [4.021, 7.854, 16.638], [3.02, 3.63, 12.667], [8.515, 9.427, 20.195], [3.328, 9.789, 15.226], [5.922, 5.719, 13.581], [0.002, 8.221, 15.889], [10.356, 1.83, 19.014], [10.011, 4.737, 13.601]]}, "structure_after_r2SCAN": {"cell_angstrom": [10.5, 10.5, 30.0], "elements": "O O O O O O Si O O O O O Si Si O O Si O O Si O O Si Si O O O Si O Si Si O O O O O Si O O O Si O O Si Si Si O Si Si Si Si Si O O Si Si O O O O O Si O O Si O O O O O O O Hf O Hf Hf O Hf Hf Hf O Hf O O O O O O O Hf Hf O Hf Hf O O O O Hf O O O Hf O O O O Hf O O O O O Hf O O O Hf Hf Hf O Hf O O O Hf Hf O O O O O O O O O O Hf Hf O O O Hf O Ac O O O O O O Ac Ac Gd Ac Gd Ac O O O Ac O O O", "tags": "11011101000011110100001111110101011001101010001011111001111110011000000121112121222212212121211121221121211211122111211112222122112212222121112211111111111111111111", "positions_angstrom": [[9.125, 3.016, 11.85], [2.52, 10.466, 12.79], [5.738, 10.232, 6.393], [4.998, 0.778, 13.331], [2.997, 1.834, 14.495], [4.371, 1.399, 10.728], [6.43, 6.566, 7.621], [1.824, 5.495, 11.292], [1.25, 0.537, 7.506], [0.655, 1.933, 5.386], [3.642, 8.702, 6.831], [6.142, 5.999, 9.143], [5.496, 0.974, 11.772], [5.017, 6.598, 10.119], [10.074, 1.308, 9.162], [6.4, 8.464, 13.532], [0.728, 7.141, 8.022], [2.261, 1.998, 9.479], [9.621, 7.134, 5.475], [8.644, 1.46, 8.36], [10.139, 5.967, 7.779], [3.02, 0.403, 5.713], [3.185, 5.207, 12.122], [9.159, 9.884, 12.17], [7.933, 5.514, 12.008], [8.59, 0.59, 11.272], [10.254, 6.907, 12.031], [2.175, 3.08, 13.778], [0.461, 9.756, 5.28], [6.628, 8.68, 11.967], [0.999, 1.764, 8.543], [4.395, 5.379, 10.995], [2.16, 6.698, 7.37], [0.848, 7.326, 9.614], [6.635, 2.13, 11.878], [4.944, 6.432, 6.907], [1.363, 0.512, 5.889], [7.834, 2.36, 9.481], [8.226, 8.641, 11.648], [7.773, 0.113, 8.134], [3.339, 0.797, 9.653], [8.379, 9.39, 5.964], [5.355, 1.716, 16.715], [7.14, 9.61, 7.021], [4.124, 10.233, 6.77], [3.674, 7.267, 7.542], [6.04, 10.049, 11.315], [10.28, 2.947, 6.37], [1.088, 6.919, 11.151], [9.207, 5.949, 12.826], [1.815, 9.6, 11.631], [8.084, 2.087, 11.073], [0.84, 2.374, 13.165], [0.056, 8.493, 7.427], [9.87, 8.713, 5.974], [3.539, 0.369, 13.982], [0.227, 9.79, 11.76], [2.104, 8.026, 11.782], [3.594, 6.072, 13.392], [8.77, 6.54, 14.28], [8.959, 10.132, 13.759], [9.252, 5.818, 6.423], [8.962, 2.128, 6.908], [5.754, 7.536, 11.199], [9.886, 3.131, 13.284], [9.746, 4.379, 5.779], [3.961, 7.389, 9.137], [6.796, 8.162, 7.684], [7.65, 5.815, 6.829], [4.055, 0.388, 8.264], [0.745, 3.134, 7.686], [2.485, 10.052, 10.229], [5.484, 6.85, 22.973], [8.967, 1.752, 20.826], [5.411, 0.417, 18.254], [9.086, 5.748, 19.19], [5.483, 2.966, 24.447], [7.195, 8.296, 20.405], [3.733, 4.262, 24.077], [2.001, 0.646, 18.941], [1.984, 2.967, 24.449], [7.235, 9.513, 24.074], [10.734, 0.484, 22.688], [7.234, 3.013, 22.492], [10.68, 7.184, 18.894], [5.486, 8.218, 24.444], [5.483, 0.159, 24.499], [7.285, 4.391, 18.768], [3.732, 3.012, 22.492], [1.974, 6.068, 18.972], [3.734, 9.513, 24.074], [2.044, 9.675, 20.557], [7.231, 4.262, 24.076], [10.558, 3.084, 20.422], [5.523, 1.795, 20.91], [8.899, 4.262, 20.591], [3.734, 0.485, 22.685], [5.056, 5.171, 17.414], [8.982, 6.849, 22.974], [10.737, 8.263, 22.488], [3.578, 9.787, 18.506], [7.206, 1.424, 18.864], [10.734, 9.51, 24.076], [1.964, 2.072, 20.739], [3.735, 5.735, 22.687], [8.997, 7.08, 20.851], [0.369, 9.906, 18.7], [1.983, 6.849, 22.972], [3.299, 4.559, 19.375], [5.556, 4.239, 20.598], [2.137, 6.124, 17.009], [8.984, 8.218, 24.445], [8.983, 0.159, 24.504], [7.224, 2.969, 20.313], [1.87, 4.081, 14.986], [8.878, 0.283, 16.778], [10.735, 3.01, 22.494], [9.106, 0.578, 18.746], [10.754, 8.562, 20.296], [3.911, 2.99, 20.472], [6.431, 3.793, 14.887], [5.485, 1.599, 22.974], [3.735, 8.262, 22.49], [1.983, 5.408, 24.5], [5.483, 5.409, 24.501], [5.463, 5.696, 19.269], [1.984, 1.599, 22.976], [8.985, 2.968, 24.449], [9.218, 5.682, 17.124], [3.875, 7.155, 18.892], [8.98, 5.408, 24.503], [7.232, 5.735, 22.687], [2.007, 7.138, 20.783], [7.237, 8.263, 22.489], [1.983, 8.217, 24.443], [7.236, 0.487, 22.686], [1.985, 0.158, 24.502], [3.784, 8.604, 20.303], [10.733, 4.263, 24.078], [3.832, 1.823, 18.872], [5.459, 7.1, 20.896], [7.19, 6.933, 18.905], [8.986, 1.6, 22.977], [10.731, 5.735, 22.689], [7.041, 1.512, 15.026], [1.937, 1.234, 17.068], [6.047, 9.528, 17.006], [6.275, 6.782, 15.696], [9.176, 2.521, 14.572], [0.515, 4.695, 19.322], [5.66, 9.532, 20.0], [3.476, 3.293, 16.802], [8.047, 8.461, 15.609], [0.348, 6.081, 15.641], [0.529, 10.606, 15.48], [7.124, 4.962, 16.576], [4.2, 7.847, 16.456], [3.117, 3.632, 12.573], [8.769, 9.498, 20.003], [3.437, 9.789, 15.12], [6.054, 5.785, 13.425], [0.15, 8.256, 15.618], [10.569, 1.942, 18.814], [10.202, 4.731, 13.405]]}, "run_times": ["melt and quench of 2 cells with the learned potential PET-MAD, 64 runs (164 atoms): 2,941 to 5,178 s each on 4 vCPUs (AMD EPYC, Intel Xeon).", "r²SCAN relaxation in VASP, 128 runs (164 atoms): 1,108 to 4,688 s each on 16 vCPUs (AMD EPYC, Intel Xeon).", "HSE06 single point in VASP, 4 runs (164 atoms): 1,620 to 2,258 s each on 16 vCPUs (AMD EPYC, Intel Xeon)."]}